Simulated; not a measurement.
{"formula": "BaCr10O15", "space_group": "Cmce", "property": "altermagnetism and spin splitting", "method": {"name": "r²SCAN+U (U = 1 eV on Cr)", "program": "dft", "known_error": "Its classing of a given order agreed with a second analysis for all 137 antiferromagnets in our tests, so it is as sure as the calculated order and structure."}, "notes": ["These values belong to the calculated collinear order, which may well not be the real one, and another order would have others.", "The remaining notes are on the crystal's structure and ground state.", "In our tests on oxides, the gap in r²SCAN with a U missed measured ones by 0.5 eV on average, and was about as often too wide as too narrow.", "r²SCAN+U can choose the wrong magnetic order, or give one to a crystal that really has none."], "caution": "The crystal's structure or ground state is in some doubt; see the notes after the results.", "values": {"is_altermagnet": false, "largest_spin_moment_within_a_sphere_μB": 2.77, "best_other_order_less_best_altermagnet_meV_per_magnetic_atom": -2.8}, "structure": {"cell": {"a": 11.528, "b": 10.146, "c": 9.447}, "sites": [["Ba", "4a", 0, 0, 0], ["Cr", "8f", 0, 0.1826, 0.3651], ["Cr", "16g", 0.1265, 0.0838, 0.6422], ["Cr", "16g", 0.2453, 0.1642, 0.1167], ["O", "4b", 0.5, 0, 0], ["O", "8d", 0.2553, 0, 0], ["O", "8e", 0.25, 0.3164, 0.25], ["O", "8f", 0, 0.1473, 0.7577], ["O", "16g", 0.1295, 0.2367, 0.5037], ["O", "16g", 0.1308, 0.091, 0.2577]], "relaxed_in": "r²SCAN+U (U = 1 eV on Cr)", "starting_structure": "a measured one from the Crystallography Open Database"}, "ground_state": {"method": "r²SCAN+U", "program": "dft", "energy_above_hull_meV_per_atom": 39, "magnetic_order": "antiferromagnetic"}, "notes_on_the_results": {"notes": ["In the calculated order, spins are opposed in all of the Cr3–Cr3 pairs at 2.52 Å and in all at 2.81 Å. An element's sites are numbered as they come in the structure. The real crystal's pattern can be another.", "It isn't an altermagnet, since a translation takes one spin's atoms to the other's, which makes the two spins' bands the same at every k-point. Of the orders that were searched, the best altermagnet lies 2.8 meV per Cr higher. That compares the best order of each sort on the structure and k-points of the search's rougher runs, and so leaves out what each gains by relaxing.", "The remaining notes are on the crystal's structure and ground state.", "The lowest calculated mixture of competing phases rests on the fitted energy of Cr, with which that metal's compounds are usually off by 0.1 eV for each of its atoms, and seldom by over 0.3. Alloys and other metal-rich compounds of Cr are left out in r²SCAN+U, and one of them might lower the mixture.", "In its magnetic order, a distortion strains the crystal by up to 0.4% and shifts atoms by up to 0.06 Å, which is averaged out in the structure that is given."]}}